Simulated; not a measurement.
{"formula": "Cu2MgSnTe4", "space_group": "I-42m", "property": "surface energy and band edges", "of": {"face": "(1 0 1)", "termination": "half a plane of Mg, with Te at 0.60 Å beneath it as cut"}, "method": {"name": "r²SCAN+rVV10 on a slab, with HSE06 for the band edges that are marked so", "program": "dft", "known_error": "In our tests on ten faces, ionisation energies were on average 0.4 eV off in HSE06 and 0.8 in r²SCAN, and up to 1.1 and 1.7 too low (MgO), and seven faces' affinities 0.3 and 0.4 eV off on average, and up to 0.9 and 1.2; the surface energy is untested."}, "notes": ["The cut leaves half of one plane on each side, and a face that ends in a whole plane can have very different values.", "The cut breaks 4.7 Cu–Te (2.57 Å) and 4.7 Mg–Te (2.79 Å) bonds per nm², for the two new faces together.", "The slab is bare and stoichiometric. A learned potential (PET-OMat) chose its cut and starting positions, from which r²SCAN+rVV10 relaxed it, with its middle held. A reconstruction may have been missed.", "The remaining notes are on the crystal's structure and ground state.", "The ground state's two gaps alone don't show whether spin–orbit coupling has inverted the bands.", "r²SCAN+rVV10 puts Cu's and Ag's filled d levels too high, so such a compound's gap is typically 0.6 to 1.1 eV too narrow, and can close.", "With spin–orbit coupling a gap in r²SCAN+rVV10 is usually too narrow, unless the bands are inverted, so it needn't be nearer the real one than the gap without."], "caution": "Some of these results are doubtful; see the notes after them.", "values": {"surface_energy_J_per_m2": 0.56, "ionisation_energy_eV": 5.19, "electron_affinity_eV": 4.79, "ionisation_energy_hse06_eV": 5.62, "electron_affinity_hse06_eV": 4.69, "gap_at_face_eV": 0.4, "tensile_surface_stress_averaged_over_directions_N_per_m": -0.1, "outer_atoms_move_out_from_slab_middle_A": {"Mg": -2.41}}, "structure": {"cell": {"a": 6.197, "c": 12.299}, "sites": [["Cu", "4d", 0, 0.5, 0.25], ["Mg", "2a", 0, 0, 0], ["Sn", "2b", 0, 0, 0.5], ["Te", "8i", 0.2497, 0.2497, 0.1405]], "relaxed_in": "r²SCAN+rVV10", "starting_structure": "a calculated one from the Open Quantum Materials Database", "slab": {"atoms": 64, "thickness_A": 22.1, "surface_cell": {"a": 6.2, "b": 13.77, "gamma": 90.0}}}, "ground_state": {"method": "r²SCAN+rVV10", "program": "dft", "energy_above_hull_meV_per_atom": 28, "magnetic_order": "none"}, "notes_on_the_results": {"notes": ["Relaxing forms new Mg–Sn bonds of 3.05 Å.", "It moves Mg atoms by up to 2.7 Å, so the values are of a face that has rearranged, and may no longer end as it was cut.", "The values leave out spin–orbit coupling, which takes the crystal's gap from 0.40 to 0.24 eV, and can move both band edges. If it inverts the bands, the real face may have states that cross the gap.", "Another cut of this face gives 0.52 J/m², as the mean of its two sides."]}, "run_times": {"this_property": ["The learned potential PET-OMat, first guess at the structure, which DFT may not use (8 atoms): 7 s on 4 vCPUs (Intel Xeon).", "The learned potential PET-OMat, screening and relaxations of candidate slabs, 4 runs (at most 128 atoms): from 38 s (1 face) to 4.3 min (13 faces) on 16 vCPUs, summing to 7.2 min.", "r²SCAN+rVV10 relaxation in a fixed cell, 9 runs (cell with vacuum): from 29 s (32 atoms, 16 k-points, 2 steps) to 3.2 min (64 atoms, 8 k-points, 6 steps) on 16 vCPUs, summing to 12 min.", "r²SCAN+rVV10 single point, 10 runs: from 18 s (8 atoms, 128 k-points) to 6.6 min (48 atoms, 12 k-points, cell with vacuum) on 4 vCPUs, summing to 16 min.", "r²SCAN+rVV10 single point, 16 runs: from 27 s (32 atoms, 25 k-points, cell with vacuum) to 5.4 min (64 atoms, 40 k-points, cell with vacuum) on 16 vCPUs, summing to 29 min.", "r²SCAN+rVV10 single point with band energies, 3 runs (cell with vacuum): from 42 s (32 atoms, 25 k-points, bands at 16 k-points) to 5.0 min (64 atoms, 12 k-points, bands at 17 k-points) on 16 vCPUs (AMD EPYC), summing to 9.3 min.", "r²SCAN+rVV10 single point with band energies (8 atoms, 75 k-points, bands at 1 k-point): 9 s on 4 vCPUs (AMD EPYC).", "HSE06 single point with band energies (8 atoms, 75 k-points, bands at 2 k-points): 23 s on 16 vCPUs (AMD EPYC).", "HSE06 single point, 3 runs: from 37 s (8 atoms, 75 k-points) to 20 min (24 atoms, 9 k-points, cell with vacuum) on 16 vCPUs (AMD EPYC), summing to 29 min.", "HSE06 single point, 2 runs (48 atoms, 6 k-points, cell with vacuum): 69 min to 4.9 h each on 32 vCPUs (AMD EPYC).", "Together these used 217 vCPU-hours.", "These runs were for 5 cuts of its faces together."]}}